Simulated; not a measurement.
{"formula": "V2RhAu", "space_group": "P4/mmm", "property": "relaxed structure and formation energy", "method": {"name": "r²SCAN", "program": "our DFT code", "known_error": "On magnetic metals in our tests, it missed measured formation enthalpies by 0.08 eV per atom and volumes by 2% on average. Its competing phases and elements may have used any of our builds. Put on one zero, their energies agreed within 0.13 meV per atom in nine of ten, but about one magnetic run in fifty ended in another state."}, "notes": ["A learned potential took the relaxation's first steps, and DFT finished it. No distortion of lower symmetry was looked for, except any that an order of spins or orbitals brings, so the crystal may be unstable against one.", "The values with spin–orbit coupling rest on a further run, with no atom moved and the spins started along c. All the others leave it out. In our tests on six compounds, our DFT code and VASP differed by 0.01 eV per atom on average in the coupling's effect on the formation energy.", "The hull is built from a list of measured and predicted phases of these elements, in the same method. Most of those were relaxed by a learned potential and then loosely by DFT, which in a few left the potential's cell as it was.", "In our tests the cohesive energies of 22 transition metals missed by 0.4 eV per atom on average, and a compound carries its elements' errors in proportion.", "The states at the Fermi level are averaged over about 0.1 eV.", "The formation energy is relative to bcc V, fcc Rh and fcc Au.", "Our list of phases has no other structure of this formula, so none was compared.", "r²SCAN can give a metal moments that are too large, or that the real one lacks, and can choose the wrong order."], "structure": {"cell": {"a": 3.851, "c": 3.897}, "sites": [["V", "2e", 0, 0.5, 0.5], ["Rh", "1a", 0, 0, 0], ["Au", "1c", 0.5, 0.5, 0]], "relaxed_in": "r²SCAN", "before_relaxation": {"source": "a calculated one from the Alexandria database", "space_group": "P4/mmm", "cell": {"a": 3.839, "c": 3.932}, "sites": [["V", "2e", 0, 0.5, 0.5], ["Rh", "1a", 0, 0, 0], ["Au", "1c", 0.5, 0.5, 0]]}}, "values": {"formation_energy_eV_per_atom": -0.242, "energy_above_hull_meV_per_atom": 78, "cohesive_energy_eV_per_atom": 4.79, "band_gap_eV": 0.0, "states_at_fermi_level_per_eV_per_atom": 0.83, "unenhanced_sommerfeld_coefficient_mJ_per_K2_per_mol_of_atoms": 1.96, "density_g_per_cm3": 11.54, "volume_Å3_per_atom": 14.45, "magnetic_order": "antiferromagnetic", "kind_of_order_is_decided_in_this_method": true, "net_moment_μB_per_formula_unit": 0.0, "formation_energy_with_spin_orbit_eV_per_atom": -0.269, "band_gap_with_spin_orbit_eV": 0.0, "states_at_fermi_level_with_spin_orbit_per_eV_per_atom": 0.85, "dimensions_of_bonding": 3, "is_polar": false, "nearest_neighbours_Å": {"Rh–Au": 2.72, "V–V": 2.72}, "neighbours": {"V": "4 V at 2.72 Å, 4 Rh at 2.74 Å and 4 Au at 2.74 Å [cuboctahedron]", "Rh": "4 Au at 2.72 Å and 8 V at 2.74 Å [cuboctahedron]", "Au": "4 Rh at 2.72 Å and 8 V at 2.74 Å [cuboctahedron]"}, "shortest_distances_of_other_pairs_Å": {"Rh–Rh": 3.85, "Au–Au": 3.85}, "lowest_mixture_of_other_formulas": [{"formula": "VAu2", "space_group": "Immm", "share_of_atoms": 0.375, "formation_energy_eV_per_atom": -0.168, "structure_is_from": "the Materials Project"}, {"formula": "VRh", "space_group": "Cmmm", "share_of_atoms": 0.375, "formation_energy_eV_per_atom": -0.442, "structure_is_from": "the Materials Project"}, {"formula": "V3Rh", "space_group": "Pm-3n", "share_of_atoms": 0.25, "formation_energy_eV_per_atom": -0.365, "structure_is_from": "the Materials Project"}], "energy_above_that_mixture_meV_per_atom": 78}, "run_times": {"relaxation_and_ground_state": ["The learned potential PET-OMat, first guess at the structure, which DFT may not use (4 atoms): 12 s on 4 vCPUs (AMD EPYC).", "Our DFT code, r²SCAN single point, 13 runs: from 7 s (4 atoms, 768 k-points, light settings) to 43 s (8 atoms, 384 k-points, spin-polarised, light settings) on 4 vCPUs (Intel Xeon), summing to 3.5 min.", "Our DFT code, r²SCAN single point, 2 runs (spin-polarised): 10 s (16 atoms, 256 k-points, light settings) and 43 s (8 atoms, 2,025 k-points) on 16 vCPUs.", "Our DFT code, r²SCAN relaxation, 4 runs (4 atoms, 640 k-points, spin-polarised): from 13 s (6 steps) to 16 s (5 steps) on 4 vCPUs (Intel Xeon), summing to 59 s.", "Our DFT code, r²SCAN relaxation, 7 runs (spin-polarised): from 9 s to 44 s (both of those: 4 atoms, 3,718 k-points, 5 steps) on 16 vCPUs, summing to 2.3 min.", "Our DFT code, r²SCAN single point with band energies (4 atoms, 4,050 k-points, bands at 585 k-points, spin-polarised): 22 s on 16 vCPUs (Intel Xeon).", "Our DFT code, r²SCAN single point with density of states (4 atoms, 2,662 k-points, spin-polarised): 14 s on 16 vCPUs (AMD EPYC).", "Our DFT code, r²SCAN+SOC single point with density of states (4 atoms, 2,662 k-points): 21 s on 16 vCPUs (AMD EPYC).", "Together these used 84 vCPU-minutes."]}}